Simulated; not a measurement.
{"formula": "ZrPd6Ag", "space_group": "P4/mmm", "property": "electric field gradients and quadrupole couplings", "method": {"name": "r²SCAN", "program": "our DFT code", "known_error": "In our tests on 74 crystals, 83 quadrupole couplings of various elements lay typically 10% from the measured ones, and within 25% four times in five, though small ones can be far off."}, "notes": ["The gradients are for atoms at rest. Vzz is the tensor's principal value of largest size. A coupling is the size of eQVzz/h, for the isotope's tabulated quadrupole moment Q (Stone, IAEA, INDC(NDS)-0833, 2021). A site's number counts its element's sites in the structure's order."], "caution": "Some of these results are doubtful; see the notes after them.", "values": {"sites": {"Zr": {"Vzz_1e21_V_per_m2": -1.22, "asymmetry": 0.0, "isotope": "91Zr", "quadrupole_coupling_size_MHz": 5.19, "highest_NQR_line_MHz": 1.56}, "Pd1": {"Vzz_1e21_V_per_m2": -10.8, "asymmetry": 0.0, "Vzz_axis": "along c", "isotope": "105Pd", "quadrupole_coupling_size_MHz": 172, "highest_NQR_line_MHz": 51.7}, "Pd2": {"Vzz_1e21_V_per_m2": 0.23, "asymmetry": 0.0, "Vzz_axis": "along c", "isotope": "105Pd", "quadrupole_coupling_size_MHz": 3.6, "highest_NQR_line_MHz": 1.08}, "Pd3": {"Vzz_1e21_V_per_m2": -4.95, "asymmetry": 0.04, "Vzz_axis": "at right angles to c", "isotope": "105Pd", "quadrupole_coupling_size_MHz": 78.9, "highest_NQR_line_MHz": 23.7}, "Ag": {"Vzz_1e21_V_per_m2": 0.94, "asymmetry": 0.0}}}, "structure": {"cell": {"a": 3.977, "c": 7.98}, "sites": [["Zr", "1a", 0, 0, 0], ["Pd", "1c", 0.5, 0.5, 0], ["Pd", "1d", 0.5, 0.5, 0.5], ["Pd", "4i", 0, 0.5, 0.2466], ["Ag", "1b", 0, 0, 0.5]], "relaxed_in": "r²SCAN", "starting_structure": "a calculated one from the Alexandria database"}, "ground_state": {"method": "r²SCAN", "program": "our DFT code", "energy_above_hull_meV_per_atom": 17, "magnetic_order": "none"}, "notes_on_the_results": {"notes": ["At Pd2, a coarser mesh of k-points changes the gradient by 19%.", "By Löwdin's projections, Pd1's d orbitals hold 9.30 electrons, and dxy + dx²−y² − (dxz + dyz)/2 − dz² is −0.05, with z along the axis of Vzz; Pd2's d orbitals hold 9.42 electrons, and dxy + dx²−y² − (dxz + dyz)/2 − dz² is +0.06, with z along the axis of Vzz; Pd3's d orbitals hold 9.35 electrons, and dxy + dx²−y² − (dxz + dyz)/2 − dz² is 0.00, with z along the axis of Vzz. These counts move charge from anions to cations, so they compare only between sites with like neighbours, and to about 0.03 electron. A positive imbalance makes Vzz more positive, but uneven p orbitals, which aren't counted, often outweigh it.", "The gradient at Pd1, Pd2 and Pd3 is what is left of large parts that cancel. In our repeats of gradients over 0.3 × 10²¹ V/m² that passed our other checks, our DFT code's and VASP's sizes differed by over a quarter at 3 of 36 sites of Pd and 12 of 55 of Pt.", "At Zr and Ag, a coarser mesh of k-points may change the gradient by up to a quarter, or by 0.04 × 10²¹ V/m² where it is small.", "The remaining notes are on the crystal's structure and ground state.", "Another structure of this formula, one built by analogy with a form of ZrPd₆Cu, in space group P4/mmm too but with its atoms arranged differently, lies 8 meV per atom below the crystal."]}, "run_times": {"this_property": ["Our DFT code, r²SCAN single point with electric field gradients (8 atoms, 3,150 k-points): 12 s on 16 vCPUs (AMD EPYC).", "Our DFT code, r²SCAN single point with electric field gradients (8 atoms, 1,440 k-points): 27 s on 4 vCPUs (AMD EPYC).", "Our DFT code, r²SCAN single point (8 atoms, 726 k-points): 22 s on 4 vCPUs (AMD EPYC).", "Together these used 6.5 vCPU-minutes."]}}